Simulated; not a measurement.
{"step": "CH3C* → CH3* + C*", "face": "NiSi(010)", "about": "Part of a network of reactions for the thermal atomic layer deposition of NiSi on itself. The slab was cut from the crystal at rev-vdW-DF2's lattice (a = 5.156, b = 3.364, c = 5.600 Å), and is 6.7 Å thick, with its lowest 40% of atoms held and Ni and Si outermost. In rev-vdW-DF2 its surface energy is 16% above that of the lowest face that was tried, (111), at chemical potentials midway between those of the film's equilibria with its two neighbouring solids. In rev-vdW-DF2's tests of this slab with Cl, CO and an adatom, a finer k-mesh than the energies' moved an energy of adsorption by up to 0.01 eV (0.9%), a wider cell (where the site was the same) by 0.05 eV (3.9%), and more held layers by 0.03 eV (2.3%), where the percentages are of those energies' mean size. Large adsorbates in the wide cell also shift the top atoms sideways, by up to 0.5 Å, which those tests don't cover. ", "method": "Plane-wave PAW DFT in our DFT code. rev-vdW-DF2 made the structures and vibrations, from starts that learned potentials proposed, and r²SCAN+rVV10, optB88-vdW and RPBE are single points on those structures. optB88-vdW is close kin to rev-vdW-DF2, so their agreement shows little, and RPBE has no dispersion, so it binds large fragments too weakly. A star marks what is adsorbed. Each fragment is alone in its cell on a clean face, where a film that grows is crowded and rough. Energies are electronic, with no zero-point energy unless they say so. The slab is Ni40Si40, with its lowest 32 atoms held, in a cell of 1.16 nm² by 22.5 Å, with a dipole correction. Its k-mesh is 2×2 shifted for structures and 3×3 shifted for energies, which are extrapolated from a Gaussian smearing of 0.2 eV. Each energy had a search for lower electronic states. rev-vdW-DF2's also tested for a magnet, and the other methods have spin only where it found one. Wavenumbers are with the slab held still, so by the reduced mass the stretch of a bond to one of its atoms is too low, by up to about half where that atom is much the lighter. Reactants and products are each at their lowest found, and apart, from runs that aren't among those timed here. Atoms count as bonded within 1.22 times the sum of their covalent radii plus 0.1 Å, and hollows of different stacking aren't told apart.", "search": "The learned potential PET-MAD began 18 scans and 40 guesses with the bonds half made, and refined the lowest, which it also tried at 24 other places. Another learned potential climbed from 32 copies of the lowest tops. DFT tried 3 of the lowest paths, and a lower one may exist. Moves between sites and conformers are taken to be faster than the step. One calculator jumped between all these structures, which is the likely cause of any warning on its trajectory's energy.", "known_errors": ["Against 15 barriers of small molecules on Ru, Rh, Ir and NiAl, derived from measurements (three are those of functionals that match molecular beams, one of them RPBE), the mean absolute error was 0.41 eV (46% of the mean size) in rev-vdW-DF2, 0.50 (55%) in r²SCAN+rVV10, 0.35 (39%) in optB88-vdW and 0.16 (18%) in RPBE. On average rev-vdW-DF2 put the 7 from the gas 0.56 eV (77%) too low, the 5 splittings on the surface 0.29 eV (31%) too low and the 3 recombinations 0.28 eV (22%) too high. In rev-vdW-DF2, 29 differences between them of over 0.2 eV (0.87 on average) were 58% off, and 86% had the right sign. So rev-vdW-DF2 missed our pass mark (0.2 eV and 25%, with differences under 50% off and 85% right in sign). RPBE met it. Trends between faces are barely tested. No measured case had a halogen, a precursor or a large ligand, or was on Mo or a silicide.", "A random 162 steps were searched again on PET-MAD alone, about three times as hard and from another seed. In rev-vdW-DF2 its top was over 0.1 eV lower (about 14% of a typical barrier) in 24, and that much higher in 11. Only 10 of the lower ones were converged saddles that lead to the products, and those were at most 0.5 eV lower.", "As a test of the program alone, VASP made r²SCAN+rVV10 single points on the same structures for 1099 steps of smaller fragments without spin. Its barriers differed from our DFT code's by a mean 0.004 eV (0.6% of their mean size), and by at most 0.03."], "outcome": "The top is a saddle that was converged on DFT's forces, with a negative curvature along its mode. DFT relaxations from its two sides gave the structures before and after it. Those could stop at 0.05 eV/Å, so either may be a shelf and no true minimum.", "top_above_the_reactants_eV": {"rev-vdW-DF2": 1.34, "r²SCAN+rVV10": 1.37, "optB88-vdW": 1.36, "RPBE": 1.44, "range": "0.10 eV, 7% of their mean size (0.03 eV without RPBE)"}, "reaction_energy_eV": {"rev-vdW-DF2": 0.11, "r²SCAN+rVV10": -0.06, "optB88-vdW": 0.12, "RPBE": 0.22, "range": "0.28 eV, 220% of their mean size (0.18 eV without RPBE)", "signs": "differ"}, "rates": {"about": "By transition-state theory, at kT/h over the highest in free energy of the top and the two sides, with no tunnelling, diffusion or count of equivalent paths. Where two fragments meet, a constant is per site, and is to be multiplied by both coverages. The adsorbate's atoms vibrate harmonically on a rigid slab, with imaginary modes and those under 50 cm⁻¹ raised to that, which understates the entropy of what is loosely bound.", "°C": [200, 300, 400], "forward": {"rev-vdW-DF2_zero_point_change_to_the_top_eV": -0.07, "rev-vdW-DF2_prefactor_over_the_top_at_300_°C_per_s": "8.7e+12", "log10_rate_constant_per_s": {"rev-vdW-DF2": [-0.6, 1.8, 3.5], "r²SCAN+rVV10": [-1.0, 1.5, 3.3], "optB88-vdW": [-0.8, 1.6, 3.3], "RPBE": [-1.7, 0.9, 2.7], "range": [1.1, 0.9, 0.8], "range_without_RPBE": [0.4, 0.3, 0.2]}}, "backward": {"rev-vdW-DF2_zero_point_change_to_the_top_eV": -0.02, "rev-vdW-DF2_prefactor_over_the_top_at_300_°C_per_s": "7.5e+12", "log10_rate_constant_per_s": {"rev-vdW-DF2": [0.0, 2.3, 3.9], "r²SCAN+rVV10": [-2.2, 0.5, 2.3], "optB88-vdW": [-0.1, 2.2, 3.8], "RPBE": [0.1, 2.3, 3.9], "range": [2.3, 1.8, 1.6], "range_without_RPBE": [2.2, 1.8, 1.6]}}}, "in_rev-vdW-DF2": {"apart": {"CH3C*": "C to 1 Ni and 2 Si", "CH3*": "C to 1 Si", "C*": "C to 2 Ni and 2 Si"}, "along_the_path": {"before": {"eV_against_the_top_on_the_structures_mesh": -1.36, "parting_C1–C2_Å": 1.52, "bonded": "C to 1 Ni and 2 Si"}, "top": {"eV_against_the_top_on_the_structures_mesh": 0.0, "parting_C1–C2_Å": 2.28, "bonded": "C to 2 Ni and 2 Si; C to 1 Ni"}, "after": {"eV_against_the_top_on_the_structures_mesh": -0.07, "parting_C1–C2_Å": 2.79, "bonded": "C to 2 Ni and 2 Si; C to 1 Ni"}}, "at_the_top": {"bonds_to_the_slab_Å": {"C1–Si(s)": [1.84, 1.85], "C1–Ni(s)": [1.9, 2.11], "C2–Ni(s)": [2.06]}, "own_bonds_Å": {"C2–H3": 1.09, "C2–H4": 1.1, "C2–H5": 1.09}, "bader_charge_e": -1.76, "bader_charges_e": {"C1": -1.68, "C2": -0.16, "H3": 0.03, "H4": 0.03, "H5": 0.02}, "work_function_eV": {"clean": 5.01, "with_it": 4.81}, "d_band_centre_of_the_bonded_atoms_when_clean_eV": -2.02, "largest_move_of_a_slab_atom_Å": 0.42, "wavenumbers_cm-1": "171i 99 141 320 389 532 665 757 800 1119 1368 1404 2945 3051 3081", "structure_Å": "C1 0.00 0.00 0.45; C2 1.46 0.54 2.11; H3 0.68 -0.02 2.64; H4 2.45 0.18 2.42; H5 1.34 1.62 2.28; Ni(s) -0.11 0.11 -1.66; Si(s) 0.29 -1.79 0.17; Si(s) -1.47 1.08 0.10; Ni(s) 1.85 0.27 0.11"}}, "run_times": ["a search for a fragment's poses with the learned potential PET-MAD (85 atoms): 294 s on 16 vCPUs (Intel Xeon).", "a search for a step's saddles with the learned potential PET-MAD (85 atoms): 925 s on 16 vCPUs (AMD EPYC).", "rev-vdW-DF2 search for a saddle and its ends in our DFT code, with the learned potential PET-MAD choosing the steps (85 atoms): 1,177 s on 16 vCPUs (Intel Xeon).", "rev-vdW-DF2 relaxation of a slab in our DFT code (80 atoms): 40 s on 16 vCPUs (Intel Xeon).", "rev-vdW-DF2 single point on a slab in our DFT code, with a search for lower electronic states, 3 runs (80 to 85 atoms): 25 to 318 s each on 16 vCPUs (AMD EPYC, Intel Xeon).", "r²SCAN+rVV10 single point on a slab in our DFT code, with a search for lower electronic states, 2 runs (80 to 85 atoms): 114 to 243 s each on 16 vCPUs (AMD EPYC, Intel Xeon).", "optB88-vdW single point on a slab in our DFT code, with a search for lower electronic states, 2 runs (80 to 85 atoms): 48 to 141 s each on 16 vCPUs (Intel Xeon).", "RPBE single point on a slab in our DFT code, with a search for lower electronic states, 2 runs (80 to 85 atoms): 28 to 50 s each on 16 vCPUs (AMD EPYC, Intel Xeon).", "searches for saddles and their ends with a learned potential, and not DFT (85 atoms): 42 s on one shared H100.", "rev-vdW-DF2 force constants of an adsorbate by finite differences in our DFT code (85 atoms): 709 s on 16 vCPUs (AMD EPYC)."]}